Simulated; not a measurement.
{"formula": "Ac2SF4", "space_group": "R-3m", "property": "refractive index and optical absorption", "method": {"name": "r²SCAN by independent particles, moved to HSE06's gap, without excitons, local fields, phonons or spin–orbit coupling", "program": "dft", "known_error": "In our tests on 54 crystals with direct gaps over 1.2 eV, it missed the refractive index measured below the gap by 3% on average, while Abbe numbers were about a quarter too high, and absorption near the edge was often only half the measured."}, "notes": ["Coordinates of k are in the reciprocal axes of the conventional cell.", "The remaining notes are on the crystal's structure and ground state.", "The gap of a halide in r²SCAN is typically 25 to 35% too narrow, by our tests."], "caution": "Some of these results are doubtful; see the notes after them.", "structure": {"cell": {"a": 4.302, "c": 23.337}, "sites": [["Ac", "6c", 0, 0, 0.2457], ["S", "3a", 0, 0, 0], ["F", "6c", 0, 0, 0.138], ["F", "6c", 0, 0, 0.4295]], "relaxed_in": "r²SCAN", "starting_structure": "a calculated one from the Alexandria database"}, "values": {"refractive_index_at_long_wavelengths": 1.88, "electronic_permittivity": 3.55, "refractive_index_at_589_nm": 1.92, "refractive_index_at_589_nm_by_polarisation": {"across c": 1.93, "along c": 1.9}, "birefringence_at_long_wavelengths": 0.017, "birefringence_at_589_nm": 0.022, "abbe_number": 36, "onset_of_direct_absorption_at_1_per_μm_eV": 5.31, "onset_above_band_gap_eV": 0.02, "onset_of_direct_absorption_at_10_per_μm_eV": 5.77, "direct_absorption_at_589_nm_per_μm": 0, "efficiency_of_an_ideal_solar_cell_0.5_μm_thick_by_direct_absorption_percent": 0.0}, "ground_state": {"method": "r²SCAN", "program": "dft", "energy_above_hull_meV_per_atom": 0, "magnetic_order": "none"}, "notes_on_the_results": {"notes": ["Every transition is moved up by 0.58 eV, which makes the least direct gap 5.29 eV, as in HSE06. That is also its band gap.", "The transition across r²SCAN's least direct gap, at the zone-boundary point k = (0, 0, 1.5), is allowed: its Kane energy 2|p|²/m is 2.91 eV, as a mean over polarisations (4.4 across c and 0.00 along c). That is summed over the 2 transitions within about 0.03 eV of the lowest.", "Some polarisation reaches 1 per μm at 5.30 eV, and at 5.93 eV all of them do, a spread of 0.63 eV. By axis, it is first reached at 5.30 eV across c and 5.93 eV along c.", "Up to 12 eV, the mean ε₂, smoothed by 0.1 eV, has peaks of 3.6 at 6.2 eV and 9.0 at 7.9 eV.", "Spin–orbit coupling, which is left out, narrows the least direct gap by 0.10 eV, and may move the onsets by as much.", "The onsets share the error of HSE06's gap. In our tests on crystals other than halides to which it gave 4 to 6 eV, HSE06 missed 14 measured band gaps by 0.4 eV on average, nearly always too narrow, and 28 edges of absorption by as much, either way."]}, "run_times": {"this_property": ["HSE06 single point with band energies (7 atoms, 49 k-points, bands at 3 k-points): 9 s on 16 vCPUs (AMD EPYC).", "r²SCAN single point with independent-particle optics, 2 runs (7 atoms, 196 k-points): 11 s (1 k-point for the optics, 40 empty bands) and 4.7 min (50 empty bands, k·p interpolation between the k-points) on 4 vCPUs.", "Together these used 22 vCPU-minutes."]}}